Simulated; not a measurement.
{"formula": "Ca2CrNbO6", "space_group": "I4/m", "property": "infrared spectrum", "method": {"name": "r²SCAN+U (U = 1 eV on Cr), from the harmonic vibrations at Γ and the Born charges, with those charges from Berry phases, and with the electronic permittivity in HSE06", "program": "dft", "known_error": "In our tests of r²SCAN on 200 measured infrared and Raman lines of 41 crystals, half of the frequencies were within 1.6% and nine in ten within 7%, soft ones worst, but no intensity was compared with a measurement; none of those tests was on a magnet."}, "notes": ["In our tests HSE06's electronic permittivity was 5% below the measured one in MnO, and 7 to 25% below PBEsol+U's in four oxides.", "By symmetry, the optical modes are 3Ag + 3Bg + 3Eg, seen in Raman spectra alone; 4Au + 5Eu, seen in infrared spectra alone; and Bu, seen in neither.", "Only a few kinds of bond are examined in naming a mode's motion, so it may also stretch others.", "An imaginary frequency means that in r²SCAN+U the crystal would distort along that vibration.", "The lines are at their harmonic, transverse frequencies, and a negative one is imaginary. Stability away from Γ wasn't calculated. Intensities are areas, averaged over directions and for a mole of the formula as it's written. A relative one has the largest as 100, and is null where symmetry forbids the line. Brackets give the direction of the field that is absorbed. Only the main shares of the kinetic energy are given.", "The remaining notes are on the crystal's structure and ground state.", "In our tests on oxides, the gap in r²SCAN with a U missed measured ones by 0.5 eV on average, and was about as often too wide as too narrow.", "r²SCAN+U can choose the wrong magnetic order, or give one to a crystal that really has none."], "structure": {"cell": {"a": 5.422, "c": 7.849}, "sites": [["Ca", "4d", 0, 0.5, 0.25], ["Cr", "2a", 0, 0, 0], ["Nb", "2b", 0, 0, 0.5], ["O", "4e", 0, 0, 0.2493], ["O", "8h", 0.1882, 0.3115, 0]], "relaxed_in": "r²SCAN+U (U = 1 eV on Cr)", "starting_structure": "a calculated one from the Open Quantum Materials Database"}, "values": {"infrared_active_lines": 9, "strongest_line_cm-1": null, "as_calculated_for_the_unstable_structure": {"strongest_line_cm-1": 570, "its_intensity_km_per_mol": 3696, "total_intensity_km_per_mol": 13594, "highest_polar_longitudinal_frequency_cm-1": 836, "lines": [{"frequency_cm-1": -124, "symmetry": "Eg", "relative_intensity": null, "raman_active": true, "kinetic_energy": "O 89%"}, {"frequency_cm-1": 138, "symmetry": "Eu (⊥ c)", "relative_intensity": 38, "raman_active": false, "kinetic_energy": "Ca 68%, O 25%"}, {"frequency_cm-1": 185, "symmetry": "Eg", "relative_intensity": null, "raman_active": true, "kinetic_energy": "Ca 88%"}, {"frequency_cm-1": 204, "symmetry": "Bg", "relative_intensity": null, "raman_active": true, "kinetic_energy": "Ca 99%"}, {"frequency_cm-1": 214, "symmetry": "Au (∥ c)", "relative_intensity": 13, "raman_active": false, "kinetic_energy": "Ca 75%"}, {"frequency_cm-1": 268, "symmetry": "Eu (⊥ c)", "relative_intensity": 18, "raman_active": false, "kinetic_energy": "O 91%"}, {"frequency_cm-1": 296, "symmetry": "Ag", "relative_intensity": null, "raman_active": true, "kinetic_energy": "O 100%"}, {"frequency_cm-1": 303, "symmetry": "Eu (⊥ c)", "relative_intensity": 65, "raman_active": false, "kinetic_energy": "Nb 46%, O 43%"}, {"frequency_cm-1": 320, "symmetry": "Bu", "relative_intensity": null, "raman_active": false, "kinetic_energy": "O 100%"}, {"frequency_cm-1": 332, "symmetry": "Au (∥ c)", "relative_intensity": 47, "raman_active": false, "kinetic_energy": "O 51%, Nb 49%"}, {"frequency_cm-1": 385, "symmetry": "Eu (⊥ c)", "relative_intensity": 21, "raman_active": false, "kinetic_energy": "Cr 69%, Nb 17%"}, {"frequency_cm-1": 393, "symmetry": "Au (∥ c)", "relative_intensity": 9, "raman_active": false, "kinetic_energy": "Cr 76%"}, {"frequency_cm-1": 435, "symmetry": "Eg", "relative_intensity": null, "raman_active": true, "kinetic_energy": "O 98%"}, {"frequency_cm-1": 454, "symmetry": "Bg", "relative_intensity": null, "raman_active": true, "kinetic_energy": "O 99%"}, {"frequency_cm-1": 570, "symmetry": "Eu (⊥ c)", "relative_intensity": 100, "raman_active": false, "kinetic_energy": "O 97%", "motion": "stretches Nb–O and Cr–O"}, {"frequency_cm-1": 617, "symmetry": "Au (∥ c)", "relative_intensity": 57, "raman_active": false, "kinetic_energy": "O 95%", "motion": "stretches Nb–O and Cr–O"}, {"frequency_cm-1": 626, "symmetry": "Bg", "relative_intensity": null, "raman_active": true, "kinetic_energy": "O 100%", "motion": "stretches Nb–O and Cr–O"}, {"frequency_cm-1": 646, "symmetry": "Ag", "relative_intensity": null, "raman_active": true, "kinetic_energy": "O 100%", "motion": "stretches Nb–O and Cr–O"}, {"frequency_cm-1": 840, "symmetry": "Ag", "relative_intensity": null, "raman_active": true, "kinetic_energy": "O 100%", "motion": "stretches Nb–O and Cr–O"}]}}, "ground_state": {"method": "r²SCAN+U", "program": "dft", "energy_above_hull_meV_per_atom": 27, "magnetic_order": "antiferromagnetic"}, "notes_on_the_results": {"notes": ["No line or strength counts as a value, since the structure is unstable.", "The Born charges, as means over directions and each element's atoms, are 2.50 for Ca, 3.85 for Cr, 7.33 for Nb and −2.70 for O. A line's dipole needn't follow from the mean Born charges, since their principal values run from −4.71 to −1.63 for O.", "The remaining notes are on the crystal's structure and ground state.", "The crystal lies 27 meV per atom above another structure of this formula, one from our own calculations in space group P2_1/c."]}, "run_times": {"this_property": ["r²SCAN+U finite-difference Γ-point phonons with their ground state (20 atoms, 64 k-points, spin-polarised): 4.1 min on 16 vCPUs (Intel Xeon).", "r²SCAN+U single point with Berry-phase polarisation, 14 runs (20 atoms, 144 k-points, spin-polarised): 7 to 64 s each on 16 vCPUs, summing to 7.7 min.", "HSE06 single point (20 atoms, 36 k-points, spin-polarised): 50 s on 16 vCPUs (Intel Xeon).", "HSE06 DFPT permittivity and Born charges with their ground state (20 atoms, 36 k-points, further k-points of its own for the field's response, spin-polarised): 5.0 min on 32 vCPUs (Intel Xeon).", "Together these used 6.1 vCPU-hours."]}}